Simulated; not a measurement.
{"formula": "Y5Rh2In", "space_group": "I4/mcm", "property": "relaxed structure and formation energy", "method": {"name": "r²SCAN", "program": "dft", "known_error": "On alloys and other crystals with few anions or none in our tests, it missed measured formation enthalpies by 0.05 eV per atom and volumes by 1.5% on average. Its competing phases and elements may have used any of our builds. Put on one zero, their energies agreed within 0.13 meV per atom in nine of ten, but about one magnetic run in fifty ended in another state."}, "notes": ["A learned potential took the relaxation's first steps, and DFT finished it. No distortion of lower symmetry was looked for, except any that an order of spins or orbitals brings, so the crystal may be unstable against one.", "The hull is built from a list of measured and predicted phases of these elements, in the same method. Most of those were relaxed by a learned potential and then loosely by DFT, which in a few left the potential's cell as it was.", "In our tests the cohesive energies of 22 transition metals missed by 0.4 eV per atom on average, and a compound carries its elements' errors in proportion.", "The states at the Fermi level are averaged over about 0.1 eV.", "A label such as Y1 counts that element's sites, in the structure's order.", "The formation energy is relative to hcp Y (ferromagnetic in r²SCAN, unlike the real metal; the moments lower that metal by about 40 meV per Y atom), fcc Rh and tetragonal In.", "Our list of phases has no other structure of this formula, so none was compared."], "caution": "Some of these results are doubtful; see the notes after them.", "structure": {"cell": {"a": 7.763, "c": 13.592}, "sites": [["Y", "4c", 0, 0, 0], ["Y", "16l", 0.1592, 0.6592, 0.1349], ["Rh", "8h", 0.3602, 0.8602, 0], ["In", "4a", 0, 0, 0.25]], "relaxed_in": "r²SCAN", "before_relaxation": {"source": "a calculated one from the Alexandria database", "space_group": "I4/mcm", "cell": {"a": 7.786, "c": 13.616}, "sites": [["Y", "4c", 0, 0, 0], ["Y", "16l", 0.1598, 0.6598, 0.1355], ["Rh", "8h", 0.3616, 0.8616, 0], ["In", "4a", 0, 0, 0.25]]}}, "values": {"formation_energy_eV_per_atom": -0.671, "energy_above_hull_meV_per_atom": 17, "cohesive_energy_eV_per_atom": 4.91, "band_gap_eV": 0.0, "states_at_fermi_level_per_eV_per_atom": 0.84, "unenhanced_sommerfeld_coefficient_mJ_per_K2_per_mol_of_atoms": 1.99, "density_g_per_cm3": 6.2, "volume_Å3_per_atom": 25.6, "magnetic_order": "ferromagnetic", "kind_of_order_is_decided_in_this_method": false, "net_moment_μB_per_formula_unit": 0.62, "dimensions_of_bonding": 3, "is_polar": false, "nearest_neighbours_Å": {"Y–Rh": 2.87, "Y–In": 3.31}, "neighbours": {"Y1": "4 Rh at 3.00 Å, 2 In at 3.40 Å and 8 Y at 3.45 Å", "Y2": "3 Rh (1 at 2.87 and 2 at 2.96 Å), 2 In at 3.31 Å and 5 Y at 3.45 to 3.71 Å", "Rh": "8 Y (2 at 2.87, 4 at 2.96 and 2 at 3.00 Å) and 1 Rh at 3.07 Å", "In": "10 Y (8 at 3.31 and 2 at 3.40 Å)"}, "lowest_mixture_of_other_formulas": [{"formula": "Y21Rh10In4", "space_group": "I4/mcm", "share_of_atoms": 0.625, "formation_energy_eV_per_atom": -0.734, "structure_is_by_analogy": true}, {"formula": "Y6Rh2In", "space_group": "Immm", "share_of_atoms": 0.289, "formation_energy_eV_per_atom": -0.623, "structure_is_from": "Alexandria"}, {"formula": "Y8RhIn3", "space_group": "P6_3mc", "share_of_atoms": 0.086, "formation_energy_eV_per_atom": -0.57, "structure_is_by_analogy": true}], "energy_above_that_mixture_meV_per_atom": 17}, "notes_on_the_results": {"notes": ["The relaxed crystal is itself among the listed phases, one from Alexandria.", "The magnetic order is undecided, since a rougher run with opposed spins, which are slight within the atomic spheres, ended near or below parallel spins and wasn't followed up. DFT often gives a metal weak moments that the real one lacks, so this one's may not be real."]}, "run_times": {"relaxation_and_ground_state": ["The learned potential PET-MAD, first guess at the structure, which DFT may not use (16 atoms): 10 s on 4 vCPUs (Intel Xeon).", "r²SCAN single point, 6 runs (16 atoms): from 13 s (75 k-points, light settings) to 46 s (75 k-points, spin-polarised, light settings) on 4 vCPUs (AMD EPYC), summing to 3.1 min.", "r²SCAN single point, 5 runs (16 atoms): from 10 s (245 k-points) to 56 s (75 k-points, spin-polarised, light settings) on 16 vCPUs (AMD EPYC), summing to 2.6 min.", "r²SCAN relaxation (16 atoms, 5×5×5 k-mesh, spin-polarised, 6 steps): 41 s on 16 vCPUs (AMD EPYC).", "r²SCAN single point with band energies (16 atoms, 245 k-points, bands at 70 k-points, spin-polarised): 46 s on 16 vCPUs (AMD EPYC).", "Together these used 78 vCPU-minutes."]}}